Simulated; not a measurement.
{"material": "amorphous Co₆₅Zr₁₅Fe₁₄B₆", "nominal_atomic_percent": {"B": 6.0, "Co": 65.0, "Fe": 14.0, "Zr": 15.0}, "how_its_cells_were_made": "The learned potential PET-OMat-S 1.0 cooled 4 melts of about 100 atoms (starting temperature 3100 to 3600 K) at 85 to 98 K/ps, with its pressure corrected to DFT's, to 45% of their starting temperature, and then to 300 K in a few ps. VASP, in r²SCAN at one k-point, with collinear spin from a ferromagnetic start, then relaxed each glass's atoms and volume at 0 K. So fast a quench leaves more disorder than a real glass has, and the composition may really crystallise or unmix.", "cell": "Number 4 of 4. One cell's values scatter about the glass's.", "atoms_in_the_cell": {"B": 6, "Co": 66, "Fe": 14, "Zr": 15}, "structure": {"method": "A learned potential's quench, relaxed in r²SCAN by VASP.", "cubic_cell_side_angstrom": 10.782, "positions_angstrom": {"B": [[2.32, 10.63, 1.85], [0.78, 4.03, 8.24], [10.66, 6.42, 10.57], [2.37, 7.01, 7.87], [5.17, 9.37, 1.67], [8.38, 3.36, 1.07]], "Co": [[9.58, 0.23, 4.36], [4.2, 10.46, 7.63], [5.09, 7.45, 2.65], [10.05, 9.76, 6.61], [5.23, 10.44, 5.25], [7.22, 0.69, 4.04], [0.79, 3.9, 2.36], [0.01, 0.09, 1.8], [6.31, 0.57, 7.0], [4.29, 7.52, 7.68], [8.52, 7.92, 7.61], [8.6, 2.67, 4.59], [6.21, 9.51, 3.41], [6.85, 4.47, 0.24], [6.96, 8.66, 1.23], [9.63, 4.98, 0.7], [8.55, 1.43, 2.28], [7.27, 6.59, 6.19], [4.62, 3.18, 3.68], [1.45, 7.48, 0.2], [3.69, 3.82, 5.69], [7.22, 2.1, 0.13], [2.1, 5.0, 4.01], [3.1, 3.69, 1.97], [3.35, 8.49, 1.21], [1.45, 4.6, 6.41], [0.58, 0.73, 5.72], [5.33, 5.22, 6.37], [3.45, 2.59, 10.15], [3.1, 6.13, 1.74], [4.37, 4.72, 10.72], [8.87, 5.65, 4.43], [3.53, 1.41, 2.75], [2.02, 2.68, 4.25], [1.21, 10.54, 8.13], [2.65, 7.54, 3.7], [5.32, 4.9, 2.07], [0.9, 6.04, 8.81], [3.39, 6.79, 9.95], [4.83, 2.37, 7.38], [1.66, 0.26, 3.7], [6.05, 2.3, 5.16], [5.05, 2.55, 1.04], [7.59, 9.46, 5.58], [1.0, 2.35, 9.38], [1.84, 9.94, 0.03], [1.81, 1.71, 1.0], [3.04, 0.5, 9.38], [5.35, 6.78, 0.46], [0.68, 6.62, 5.06], [9.94, 0.85, 8.22], [2.94, 6.37, 5.95], [4.04, 0.2, 0.82], [7.62, 1.67, 8.61], [10.25, 2.44, 0.91], [4.28, 5.57, 4.02], [8.91, 6.22, 9.54], [9.48, 7.79, 0.72], [6.3, 0.44, 1.7], [2.47, 8.72, 8.89], [3.65, 1.22, 5.19], [10.18, 2.9, 6.98], [8.11, 10.14, 8.15], [7.33, 7.49, 3.94], [0.13, 0.53, 10.32], [0.39, 9.06, 4.42]], "Fe": [[0.62, 7.84, 6.98], [6.25, 8.87, 7.51], [10.69, 4.02, 4.78], [9.35, 7.83, 5.32], [6.83, 3.06, 2.58], [5.4, 1.06, 9.59], [8.56, 1.01, 6.28], [10.73, 1.93, 3.33], [6.63, 4.87, 4.31], [3.75, 9.73, 3.32], [5.81, 3.39, 9.26], [7.73, 8.22, 9.86], [1.17, 8.88, 2.19], [9.22, 3.99, 2.82]], "Zr": [[5.1, 7.74, 5.23], [8.43, 10.72, 10.76], [10.51, 8.73, 9.34], [2.15, 2.07, 7.19], [0.16, 6.41, 2.55], [8.92, 9.19, 2.84], [7.41, 3.64, 6.79], [6.33, 6.17, 8.82], [2.48, 9.43, 5.98], [3.39, 4.75, 8.25], [5.04, 9.1, 9.93], [9.26, 3.48, 9.45], [9.8, 5.65, 7.08], [7.68, 6.22, 1.81], [1.47, 4.5, 10.76]]}}, "density": {"method": "The volume that VASP's r²SCAN gave after the learned potential's quench.", "known_error": "Against 31 measured amorphous metals it was 3% high on average, and its root-mean-square error in a change was 9%.", "g_per_cm3": 8.09}}